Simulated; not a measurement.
{"formula": "Ba2Au3Ga4Si", "space_group": "P-4m2", "property": "plasma frequency and Fermi velocity", "method": {"name": "r²SCAN", "program": "The DFT code and BoltzTraP2 26.3.1", "known_error": "In our tests on 28 metals, its plasma frequencies missed the measured ones by 13% in the median and were mostly too high, most of all in the magnets Fe and FeSn, at 1.7 and 2.6 times the measured."}, "notes": ["BoltzTraP2 interpolated the bands from 594 irreducible k-points. The sums over the Fermi surface are at 300 K, without spin–orbit coupling. The plasma frequency is Drude's, unscreened. All electrons are taken to have one mean free path λ, which isn't calculated. Correlations that make electrons heavier are left out."], "structure": {"cell": {"a": 4.583, "c": 10.701}, "sites": [["Ba", "2g", 0, 0.5, 0.2482], ["Au", "1a", 0, 0, 0], ["Au", "2g", 0, 0.5, 0.6252], ["Ga", "1c", 0.5, 0.5, 0.5], ["Ga", "1d", 0, 0, 0.5], ["Ga", "2g", 0, 0.5, 0.8734], ["Si", "1b", 0.5, 0.5, 0]], "relaxed_in": "r²SCAN", "starting_structure": "a calculated one from the Alexandria database"}, "values": {"plasma_frequency_eV": 4.04, "rms_fermi_velocity_1e5_m_per_s": 5.23, "resistivity_times_mean_free_path_1e-16_ohm_m2": 16.8, "lowest_plasma_frequency_eV": 2.39, "highest_plasma_frequency_eV": 4.65, "resistivity_times_mean_free_path_along_best_axis_1e-16_ohm_m2": 13.0, "resistivity_times_mean_free_path_along_worst_axis_1e-16_ohm_m2": 39.8}, "ground_state": {"method": "r²SCAN", "program": "dft", "energy_above_hull_meV_per_atom": 38, "magnetic_order": "none"}, "notes_on_the_results": {"notes": ["The plasma frequency is 4.65 eV in the ab plane and 2.39 along c, with a root mean square of 4.04. On their own k-mesh, these sums have 0.51 states per eV and atom at the Fermi level.", "The resistivity times λ is 13.0 × 10⁻¹⁶ Ω m² in the ab plane and 39.8 along c, with a harmonic mean of 16.8."]}, "run_times": {"this_property": ["r²SCAN single point with band energies (10 atoms, 196 k-points, bands at 40 k-points): 24 s on 4 vCPUs (AMD EPYC).", "r²SCAN single point with band energies, 6 runs (10 atoms, 196 k-points): from 11 s (bands at 105 k-points) to 55 s (bands at 320 k-points) on 16 vCPUs (AMD EPYC), summing to 3.1 min.", "BoltzTraP2, band interpolation and Boltzmann transport, 4 runs (10 atoms, 5 bands): from 4 s (40 irreducible k-points) to 6 s (594 irreducible k-points) on 4 vCPUs, summing to 18 s.", "Together these used 52 vCPU-minutes."]}}